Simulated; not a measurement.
{"formula": "YAg(SeO4)2", "space_group": "R-3", "property": "band gap under pressure", "method": {"name": "r²SCAN, from cells of slightly less and more volume with the shape and atoms relaxed, at 0 K", "program": "dft", "known_error": "In our tests of r²SCAN on nine mostly stiff crystals without moments, the gap's dE/d ln V was on average 1.0 eV from the measured one and its dE/dP 7 meV per GPa, though a soft crystal's error per GPa can be many times that."}, "notes": ["The remaining notes are on the crystal's structure and ground state.", "r²SCAN puts Cu's and Ag's filled d levels too high, so such a compound's gap is typically 0.8 to 1.5 eV too narrow, and can close."], "caution": "Some of these results are doubtful; see the notes after them.", "structure": {"cell": {"a": 5.141, "c": 21.967}, "sites": [["Ag", "3a", 0, 0, 0], ["Y", "3b", 0, 0, 0.5], ["Se", "6c", 0, 0, 0.2552], ["O", "6c", 0, 0, 0.3287], ["O", "18f", -0.0066, 0.2972, 0.228]], "relaxed_in": "r²SCAN", "starting_structure": "a calculated one from the Alexandria database"}, "values": {"gap_slope_with_pressure_meV_per_GPa": 27.4, "gap_slope_with_log_volume_eV": -1.02, "least_direct_gap_slope_with_log_volume_eV": -0.45, "hydrostatic_bulk_modulus_GPa": 37.3}, "ground_state": {"method": "r²SCAN", "program": "dft", "energy_above_hull_meV_per_atom": 50, "band_gap_eV": 3.39, "magnetic_order": "none"}, "notes_on_the_results": {"notes": ["With 2% less and more volume (steps of 0.02 in ln V), and the shape and atoms relaxed, the pressure changes by +0.81 and −0.68 GPa, which is a bulk modulus of 37.3 GPa. Each 1% of volume changes a by 0.24% and c by 0.52%.", "The r²SCAN gap changes by +20 meV when squeezed and by −20 meV when stretched, so dE/d ln V is −1.02 eV and dE/dP is 27.4 meV per GPa.", "The least direct gap changes by +9 meV when squeezed and by −9 meV when stretched, so its dE/d ln V is −0.45 eV and its dE/dP is 12.1 meV per GPa.", "A slope of under 1 eV in the volume is within the method's error, so even its sign is unsure."]}, "run_times": {"this_property": ["r²SCAN relaxation in a fixed cell, 5 runs (12 atoms, 256 k-points): from 7 s (1 step) to 15 s (4 steps) on 16 vCPUs (AMD EPYC), summing to 50 s.", "r²SCAN single point with band energies, 3 runs (12 atoms, bands at 32 k-points): from 7 s (49 k-points) to 8 s (81 k-points) on 4 vCPUs (AMD EPYC), summing to 23 s.", "Together these used 15 vCPU-minutes."]}}